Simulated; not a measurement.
{"material": "Ag(001) on Hf-ended HfB₂(0001) (aluminium diboride structure)", "family": "metal films on borides", "design": {"metal": "Ag(001)", "substrate": "HfB2(0001):Hf"}, "interface": "Ag(001) on Hf-ended HfB₂(0001) (aluminium diboride structure)", "metal_structure": "fcc", "model": "A clean film on a clean face, at 0 K. It is strained to a common cell with at least six of its atoms to a layer, and never to a smaller one or a multiple of that, even where the two lattices match, so it usually meets the face at many different sites. The work of adhesion is the work to part them, or twice the metal's surface energy if that is less. The contact angle follows from it by the Young–Dupré equation.", "method": "r²SCAN+rVV10 with PAW at 450 eV, in the DFT code. The learned potential PET-MAD searched for the face's reconstruction and the film's placing, and DFT relaxed the lowest that it found, with the ceramic's lower half held and the film's outer layers rigid. There is no dipole correction. Each material's crystal and surface energy, and an insulator's band edges, were calculated once beforehand, and aren't among this design's timed runs.", "check_against_measurements": {"summary": "The work of adhesion was compared with published wetting, mostly read at second hand (Samsonov 1973, Passerone 2006 and 2007, and others). Nearly all is of liquid drops, whose works were divided by 0.78, the median ratio of the liquids' measured tensions to the calculated surface energies. On 18 pairs, changes were 1.21 J/m² off, against 1.36 for predicting none. All 18 were calculated to wet fully, though 13 were measured at over 90°, perhaps on oxidised faces. Each value is then twice the metal's surface energy, whatever the substrate. With one disputed pair, Cu on TiB₂, the method is no better than predicting no change. The height is unchecked. Those pairs are all on TiB₂, ZrB₂ and HfB₂, so the other borides are unchecked, as are films of Sb, Bi and compounds.", "properties": {"work of adhesion": {"bar": "missed, with an error in a change of 1.21 J/m² where at most 0.45 was allowed, and 55% of signs right where 80% were needed", "least_change_taken_as_resolved": "1.3 J/m²"}}}, "known_limit": "The work to part is the strained film's, while the metal's surface energy is the unstrained one. The contact angle, the cap on the work of adhesion and any interface energy therefore mix the two, and may be biased where the strain changes the film's area by over 5%, as it does in this cell. The size of that bias wasn't calculated.", "work_of_adhesion_J_per_m2": 2.59, "work_to_part_J_per_m2": 3.39, "work_to_part_before_sides_relax_J_per_m2": 3.41, "work_to_part_by_PET_MAD_J_per_m2": 3.44, "contact_angle_degrees": 0, "metal_surface_energy_J_per_m2": 1.29, "ceramic_surface_energy_mean_of_both_faces_J_per_m2": 4.41, "first_layer_above_highest_ceramic_atom_angstrom": 2.41, "first_layer_to_nearest_ceramic_atom": {"Ag–Hf": {"least_angstrom": 2.82, "mean_angstrom": 2.85}, "Ag–B": {"least_angstrom": 4.13, "mean_angstrom": 4.16}}, "in_the_top_angstrom_of_a_cell_of_the_bare_face": "1 Hf", "area_angstrom2": 76.5, "film_principal_strains": [-0.0217, -0.0587], "angle_as_laid_between_film_shortest_in_plane_bond_and_face_shortest_repeat_degrees": 0.0, "k_mesh": [5, 2, 1], "structure_relaxed_by_PET_MAD": {"cell_angstrom": [[4.699, 2.713, 0.0], [-9.397, 10.851, 0.0], [0.0, 0.0, 28.458]], "elements": ["Hf", "Hf", "Hf", "Hf", "Hf", "Hf", "Hf", "Hf", "Hf", "B", "B", "B", "B", "B", "B", "B", "B", "B", "B", "B", "B", "B", "B", "B", "B", "B", "B", "Hf", "Hf", "Hf", "Hf", "Hf", "Hf", "Hf", "Hf", "Hf", "B", "B", "B", "B", "B", "B", "B", "B", "B", "B", "B", "B", "B", "B", "B", "B", "B", "B", "Hf", "Hf", "Hf", "Hf", "Hf", "Hf", "Hf", "Hf", "Hf", "B", "B", "B", "B", "B", "B", "B", "B", "B", "B", "B", "B", "B", "B", "B", "B", "B", "B", "Ag", "Ag", "Ag", "Ag", "Ag", "Ag", "Ag", "Ag", "Ag", "Ag", "Ag", "Ag", "Ag", "Ag", "Ag", "Ag", "Ag", "Ag", "Ag", "Ag", "Ag", "Ag", "Ag", "Ag", "Ag", "Ag", "Ag", "Ag", "Ag", "Ag", "Ag", "Ag", "Ag", "Ag", "Ag", "Ag", "Ag", "Ag", "Ag", "Ag"], "positions_angstrom": [[-6.258, 10.846, 14.079], [-4.698, 8.144, 14.093], [-3.14, 10.872, 14.041], [-3.138, 5.442, 14.076], [-1.553, 8.123, 14.04], [-1.578, 2.742, 14.052], [0.02, 5.398, 14.037], [-9.413, 10.887, 14.034], [1.581, 2.694, 14.057], [-6.263, 9.045, 12.367], [-4.698, 6.335, 12.366], [-3.133, 9.044, 12.369], [-3.133, 3.624, 12.354], [-1.565, 6.327, 12.358], [3.128, 3.625, 12.351], [0.003, 3.614, 12.352], [-4.702, 11.761, 12.359], [-7.828, 11.756, 12.355], [-4.699, 9.948, 12.367], [-3.134, 7.237, 12.366], [-1.564, 9.95, 12.369], [-1.569, 4.527, 12.354], [0.004, 7.233, 12.358], [-0.002, 1.817, 12.351], [1.57, 4.519, 12.351], [-7.832, 9.954, 12.359], [-6.264, 12.658, 12.355], [-6.264, 10.852, 10.629], [-4.699, 8.141, 10.632], [-3.132, 10.853, 10.633], [-3.134, 5.43, 10.628], [-1.567, 8.142, 10.632], [-1.567, 2.717, 10.625], [-0.0, 5.428, 10.627], [-0.0, 0.003, 10.627], [1.566, 2.714, 10.625], [-6.265, 9.042, 8.891], [-4.698, 6.33, 8.891], [-3.132, 9.042, 8.891], [-3.132, 3.617, 8.891], [-1.566, 6.33, 8.891], [3.132, 3.617, 8.891], [0.0, 3.617, 8.891], [-4.698, 11.755, 8.891], [1.566, 0.904, 8.891], [-4.698, 9.947, 8.891], [-3.132, 7.234, 8.891], [-6.265, 7.234, 8.891], [-1.566, 4.521, 8.891], [0.0, 7.234, 8.891], [0.0, 1.808, 8.891], [1.566, 4.521, 8.891], [-7.831, 9.947, 8.891], [3.132, 1.808, 8.891], [-6.265, 10.851, 7.114], [-4.698, 8.138, 7.114], [-3.132, 10.851, 7.114], [-3.132, 5.425, 7.114], [-1.566, 8.138, 7.114], [-1.566, 2.713, 7.114], [-0.0, 5.425, 7.114], [0.0, 0.0, 7.114], [1.566, 2.713, 7.114], [-6.264, 9.043, 5.5], [-4.698, 6.33, 5.5], [-3.132, 9.043, 5.5], [-3.132, 3.617, 5.5], [-1.566, 6.33, 5.5], [3.133, 3.617, 5.5], [0.001, 3.617, 5.5], [-4.698, 11.755, 5.5], [1.567, 0.905, 5.5], [-4.699, 9.946, 5.5], [-3.133, 7.233, 5.5], [-1.567, 9.946, 5.5], [-1.567, 4.521, 5.5], [-0.001, 7.233, 5.5], [-0.001, 1.808, 5.5], [1.566, 4.521, 5.5], [-7.832, 9.946, 5.5], [3.132, 1.808, 5.5], [0.922, 6.567, 16.516], [-0.478, 9.012, 16.539], [-1.874, 11.432, 16.542], [-3.288, 13.86, 16.517], [-4.712, 16.313, 16.514], [3.258, 7.916, 16.516], [1.841, 10.351, 16.539], [-4.256, 10.057, 16.542], [-5.654, 12.496, 16.517], [-7.064, 14.957, 16.515], [0.455, 4.658, 18.722], [-0.953, 7.097, 18.725], [-2.361, 9.536, 18.73], [-3.77, 11.976, 18.726], [-5.178, 14.414, 18.722], [2.81, 6.005, 18.727], [1.4, 8.447, 18.742], [-0.012, 10.892, 18.758], [-1.424, 13.338, 18.745], [-2.834, 15.78, 18.728], [0.928, 6.552, 20.921], [-0.482, 8.993, 20.921], [-1.891, 11.435, 20.921], [-3.301, 13.876, 20.921], [-4.71, 16.318, 20.921], [3.277, 7.908, 20.921], [1.868, 10.35, 20.921], [-4.241, 10.078, 20.921], [-5.65, 12.52, 20.921], [-7.06, 14.961, 20.921], [0.458, 4.653, 22.958], [-0.952, 7.094, 22.958], [-2.361, 9.536, 22.958], [-3.771, 11.977, 22.958], [-5.18, 14.419, 22.958], [2.807, 6.009, 22.958], [1.398, 8.451, 22.958], [-0.012, 10.892, 22.958], [-1.422, 13.334, 22.958], [-2.831, 15.775, 22.958]]}, "structure_relaxed_by_DFT": {"cell_angstrom": [[4.699, 2.713, 0.0], [-9.397, 10.851, 0.0], [0.0, 0.0, 28.458]], "elements": ["Hf", "Hf", "Hf", "Hf", "Hf", "Hf", "Hf", "Hf", "Hf", "B", "B", "B", "B", "B", "B", "B", "B", "B", "B", "B", "B", "B", "B", "B", "B", "B", "B", "Hf", "Hf", "Hf", "Hf", "Hf", "Hf", "Hf", "Hf", "Hf", "B", "B", "B", "B", "B", "B", "B", "B", "B", "B", "B", "B", "B", "B", "B", "B", "B", "B", "Hf", "Hf", "Hf", "Hf", "Hf", "Hf", "Hf", "Hf", "Hf", "B", "B", "B", "B", "B", "B", "B", "B", "B", "B", "B", "B", "B", "B", "B", "B", "B", "B", "Ag", "Ag", "Ag", "Ag", "Ag", "Ag", "Ag", "Ag", "Ag", "Ag", "Ag", "Ag", "Ag", "Ag", "Ag", "Ag", "Ag", "Ag", "Ag", "Ag", "Ag", "Ag", "Ag", "Ag", "Ag", "Ag", "Ag", "Ag", "Ag", "Ag", "Ag", "Ag", "Ag", "Ag", "Ag", "Ag", "Ag", "Ag", "Ag", "Ag"], "positions_angstrom": [[-6.256, 10.832, 14.074], [-4.7, 8.14, 14.076], [-3.136, 10.856, 14.019], [-3.144, 5.446, 14.07], [-1.559, 8.125, 14.022], [-1.583, 2.742, 14.052], [0.014, 5.398, 14.038], [-9.41, 10.872, 14.034], [1.582, 2.682, 14.058], [-6.262, 9.042, 12.373], [-4.697, 6.331, 12.373], [-3.134, 9.039, 12.371], [-3.133, 3.62, 12.373], [-1.566, 6.325, 12.37], [3.13, 3.619, 12.373], [0.002, 3.612, 12.372], [-4.702, 11.754, 12.371], [-7.828, 11.752, 12.373], [-4.701, 9.943, 12.373], [-3.136, 7.233, 12.373], [-1.564, 9.947, 12.371], [-1.569, 4.523, 12.373], [0.003, 7.232, 12.371], [-0.002, 1.811, 12.372], [1.568, 4.517, 12.373], [-7.83, 9.949, 12.371], [-6.264, 12.655, 12.374], [-6.264, 10.849, 10.639], [-4.699, 8.138, 10.638], [-3.133, 10.851, 10.642], [-3.133, 5.426, 10.639], [-1.566, 8.137, 10.642], [-1.567, 2.714, 10.641], [0.001, 5.423, 10.642], [-0.001, 0.001, 10.642], [1.567, 2.71, 10.64], [-6.265, 9.042, 8.891], [-4.698, 6.33, 8.891], [-3.132, 9.042, 8.891], [-3.132, 3.617, 8.891], [-1.566, 6.33, 8.891], [3.132, 3.617, 8.891], [0.0, 3.617, 8.891], [-4.698, 11.755, 8.891], [1.566, 0.904, 8.891], [-4.698, 9.947, 8.891], [-3.132, 7.234, 8.891], [-6.265, 7.234, 8.891], [-1.566, 4.521, 8.891], [0.0, 7.234, 8.891], [0.0, 1.808, 8.891], [1.566, 4.521, 8.891], [-7.831, 9.947, 8.891], [3.132, 1.808, 8.891], [-6.265, 10.851, 7.114], [-4.698, 8.138, 7.114], [-3.132, 10.851, 7.114], [-3.132, 5.425, 7.114], [-1.566, 8.138, 7.114], [-1.566, 2.713, 7.114], [0.0, 5.425, 7.114], [0.0, 0.0, 7.114], [1.566, 2.713, 7.114], [-6.264, 9.043, 5.5], [-4.698, 6.33, 5.5], [-3.132, 9.043, 5.5], [-3.132, 3.617, 5.5], [-1.566, 6.33, 5.5], [3.133, 3.617, 5.5], [0.001, 3.617, 5.5], [-4.698, 11.755, 5.5], [1.567, 0.905, 5.5], [-4.699, 9.946, 5.5], [-3.133, 7.233, 5.5], [-1.567, 9.946, 5.5], [-1.567, 4.521, 5.5], [-0.001, 7.233, 5.5], [-0.001, 1.808, 5.5], [1.566, 4.521, 5.5], [-7.832, 9.946, 5.5], [3.132, 1.808, 5.5], [0.944, 6.536, 16.492], [-0.454, 8.975, 16.483], [-1.877, 11.418, 16.479], [-3.301, 13.869, 16.489], [-4.719, 16.322, 16.491], [3.258, 7.919, 16.49], [1.839, 10.367, 16.482], [-4.281, 10.092, 16.482], [-5.683, 12.524, 16.493], [-7.065, 14.955, 16.496], [0.46, 4.637, 18.674], [-0.95, 7.085, 18.659], [-2.365, 9.534, 18.65], [-3.783, 11.981, 18.656], [-5.194, 14.429, 18.67], [2.795, 6.023, 18.684], [1.39, 8.461, 18.689], [-0.017, 10.892, 18.688], [-1.427, 13.321, 18.69], [-2.832, 15.757, 18.687], [0.925, 6.551, 20.84], [-0.485, 8.992, 20.84], [-1.894, 11.434, 20.84], [-3.304, 13.875, 20.84], [-4.713, 16.317, 20.84], [3.274, 7.907, 20.84], [1.865, 10.349, 20.84], [-4.244, 10.078, 20.84], [-5.653, 12.519, 20.84], [-7.063, 14.96, 20.84], [0.455, 4.652, 22.877], [-0.954, 7.094, 22.877], [-2.364, 9.535, 22.877], [-3.774, 11.976, 22.877], [-5.183, 14.418, 22.877], [2.804, 6.008, 22.877], [1.395, 8.45, 22.877], [-0.015, 10.891, 22.877], [-1.424, 13.333, 22.877], [-2.834, 15.774, 22.877]]}, "work_of_adhesion_is_capped": "The calculated work to part is larger than the metal's own work of cohesion, so the work of adhesion is the latter. The work to part is the interface's, and a margin of under about 0.1 J/m² doesn't settle which would break first.", "run_times": ["search of a film's placings with PET-MAD (121 atoms): 44 s on 16 vCPUs (AMD EPYC).", "r²SCAN+rVV10 relaxation of a slab, 5 runs (40 to 121 atoms): 40 to 512 s each on 16 vCPUs (AMD EPYC, Intel Xeon)."]}